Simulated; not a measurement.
{"formula": "Ba5AuI5", "space_group": "C2/m", "property": "lattice thermal conductivity", "of": {"temperature_K": 600}, "method": {"name": "the phonons' Boltzmann equation with three-phonon, four-phonon and isotope scattering but none by electrons or spins, and wave-like tunnelling between branches, on forces from r²SCAN+rVV10", "program": "The DFT code, phono3py 4.13 and FourPhonon 1.3, with our own scripts for the force constants", "known_error": "In our tests near 300 K, some in PBEsol, crystals that were too anharmonic for this method or had imaginary modes came out at 0.3 to 4 times the measured value."}, "notes": ["The crystal is taken as perfectly ordered, and any mixing of its elements on one kind of site, as in a solid solution, would usually lower the conductivity, and greatly if their masses differ widely.", "The forces are those of the ferromagnetic state that was calculated, at 0 K. Heat that the spins carry is left out, and so is their scattering of phonons. That scattering would lower the lattice's part, above all where the spins are disordered. In r²SCAN+rVV10 the crystal has no gap, or one of under 0.1 eV. Heat that electrons carry, which is most of a good metal's, is left out, and so is their scattering of phonons. In our test, InAs, InSb and black phosphorus, whose calculated gaps are under 0.1 eV, came within 13% of their measured conductivities. Cu, TiC and θ-TaN came within 15% of the lattice's part in published calculations that have that scattering, but W was 4 times as high. Al was about 2 to 3.5 times as high as published even without it. TiN, HfN, TaC and NbC, which were checked for their high values, were 4 to 9 times as high as published lattice parts.", "An element's sites are numbered in the order in which the structure lists them.", "The supercells' electrons are smeared by 0.2 eV, which weakens any anomaly that comes from the Fermi surface.", "Wavevectors q are in the reciprocal axes of the conventional cell.", "The values leave out spin–orbit coupling.", "The remaining notes are on the crystal's structure and ground state.", "Without a U, r²SCAN+rVV10 can turn an insulating oxide or halide with moments into a metal.", "r²SCAN+rVV10 can give a metal moments that are too large, or that the real one lacks, and can choose the wrong order."], "caution": "Some of these results are doubtful; see the notes after them.", "values": {"conductivity_W_per_m_K": null}, "structure": {"cell": {"a": 15.478, "b": 6.951, "c": 9.876, "beta": 109.49}, "sites": [["Ba", "2a", 0, 0, 0], ["Ba", "4i", 0.3491, 0, 0.6932], ["Ba", "4i", 0.3447, 0, 0.1478], ["Au", "2b", 0, 0.5, 0], ["I", "2d", 0, 0.5, 0.5], ["I", "4i", 0.1589, 0, 0.8106], ["I", "4i", 0.1814, 0, 0.3422]], "relaxed_in": "r²SCAN+rVV10", "starting_structure": "a calculated one from the Alexandria database"}, "ground_state": {"method": "r²SCAN+rVV10", "program": "dft", "energy_above_hull_meV_per_atom": 37, "magnetic_order": "ferromagnetic", "kind_of_order_is_decided_in_this_method": false}, "notes_on_the_results": {"notes": ["The conductivity isn't settled, since in displacements as large as thermal motion's at 600 K the cubic forces are 38.8% of the harmonic ones, and we trust force constants of the lattice at rest only up to 30%. The fitted force constants give no imaginary phonon.", "Its phonons' widths are on average 17.6% of their frequencies, counting none as over 100%, where we trust this perturbation theory only up to 8%. Without four-phonon scattering, whose calculated rates are unsure once they are so high, the mean width would be 6.5%. The solution itself came to 0.36 W/(m K), as a mean over directions. That and the figures below may be far off, and count as no values. In our tests, crystals that were too anharmonic mostly came out at 0.4 to 0.9 times their measured conductivities, but CuI at 4 times. The force constants were fitted to the forces in 128 randomly displaced supercells, without the long-range forces of Born charges, which need a gap.", "By direction, the solution came to 0.27 W/(m K) along a, 0.51 along b and 0.32 along c, and its principal values are 0.26, 0.32 and 0.51. The lowest lies along the normal to b and c.", "The heat capacity is 0.91 MJ/(m³ K). In displacements as large as classical thermal motion's, the cubic forces are 39% of the harmonic ones. The strongest bonds set that figure, which says little of a loosely held atom. Over all the modes, most of which carry little heat, the phonons' widths are on average 17.6% of their frequencies, and would be 6.5% without four-phonon scattering. Four-phonon collisions make 37% of the scattering of those that carry the heat.", "Half of the heat is carried by phonons below 46 cm⁻¹, and nine tenths below 75, in a spectrum that reaches 107. Half is carried by free paths of over 1.7 nm, in modes that hold 7.6% of the heat capacity. Half is carried by phonons that are faster than 1.3 km/s, and half by those that live longer than 1.3 ps. These medians follow whichever modes still carry the heat, so more scattering can raise them.", "By frequency, in steps of 10 cm⁻¹ from zero, the shares of the heat are 12, 7, 9, 10, 20, 16, 10, 7 and 4%, with 3% above 90. By branch, counted from the lowest at each wavevector, the first 6 carry 9, 9, 8, 4, 3 and 2%, and the other 27 together 65%.", "These are the 8 modes with the largest shares of the heat on this mesh of 770 wavevectors, each with its number of equivalent wavevectors, its frequency, speed and lifetime, and their joint share: branch 2 at q = (0, 1/11, 0), ×2, 4 cm⁻¹, 1.1 km/s, 77 ps, 1.6%; branch 1 at q = (0, 1/11, 1/7), ×4, 9 cm⁻¹, 1.8 km/s, 11 ps, 1.3%; branch 1 at q = (0, 1/11, 0), ×2, 4 cm⁻¹, 0.95 km/s, 71 ps, 1.2%; branch 1 at q = (1/5, 0, 0), ×2, 5 cm⁻¹, 0.96 km/s, 67 ps, 1.2%; branch 2 at q = (1/5, 0, −1/7), ×2, 7 cm⁻¹, 1.9 km/s, 13 ps, 1.0%; branch 1 at q = (1/5, 1/11, −1/7), ×4, 8 cm⁻¹, 1.6 km/s, 11 ps, 0.9%; branch 2 at q = (0, 0, 1/7), ×2, 8 cm⁻¹, 2.0 km/s, 11 ps, 0.9%; branch 1 at q = (0, 0, 1/7), ×2, 5 cm⁻¹, 0.91 km/s, 39 ps, 0.7%. The modes nearest Γ also stand for the longer waves that the mesh misses, so their shares, and those of the lowest frequencies, depend on the mesh. The four-phonon rates are sampled at random, so the lifetime and share of a mode that is scattered mostly that way can be far off.", "It would be 47% higher without four-phonon scattering, the same with one isotope of each element, and 1% lower by relaxation times, which treat every collision as resisting the flow. Tunnelling between modes gives 43% of it, or 0.16 W/(m K), which is left out of the shares of the heat above. Our own correction for the longest sound waves, which phono3py's mesh samples poorly, gives 3% of the conductivity. In grains of 100 nm, whose walls scatter every phonon, it is 0.35 W/(m K), or 97% as much. That includes 0.16 W/(m K) of tunnelling, which was calculated again with the walls' scattering added to the modes' widths. Of the heat in those grains, tunnelling aside, half is carried below 47 cm⁻¹ and nine tenths below 75, and the lowest three branches carry 23%. With tunnelling, the conductivity within such a grain is 0.26 W/(m K) along a, 0.49 along b and 0.31 along c. Tunnelling isn't calculated again for the mean values without four-phonon scattering and with one isotope of each element, but is held at 0.16 W/(m K).", "By the fitted force constants, the lowest optical mode at Γ is 17 cm⁻¹, moving the atoms mostly along b, with 93% of its kinetic energy on I (90% on I1); and the lowest mode of the waves that double the cell, at q = (0, 0, 1/2), is 12 cm⁻¹, moving the atoms mostly along b, with 49% of its kinetic energy on Ba (25% on Ba3 and 13% on Ba2), 33% on I (23% on I2 and 11% on I3) and 17% on Au. Under 40 cm⁻¹ the fit can be off by tens of cm⁻¹, and can hide a weak instability. A mode can be low because its atoms are heavy, so these shares needn't show which atom is held most loosely.", "At 600 K its phonons are strongly damped. Heat then also shifts their frequencies, which is left out, and can change the value by a third or more.", "A separate calculation of its harmonic spectrum, by frozen waves, found no imaginary mode at its own wavevectors.", "The remaining notes are on the crystal's structure and ground state.", "The magnetic order is undecided, since a rougher run with opposed spins, which are slight within the atomic spheres, ended near or below parallel spins and wasn't followed up."]}, "run_times": {"this_property": ["Drawing of randomly displaced supercells: 1 s on 4 vCPUs (Intel Xeon).", "r²SCAN+rVV10 single point, 132 runs (spin-polarised): from 29 s (33 atoms, 12 k-points) to 11 min (55 atoms, 24 k-points) on 16 vCPUs, summing to 4.6 h.", "phono3py and FourPhonon, phonon Boltzmann transport with three-phonon scattering and randomly sampled four-phonon processes, after a fit of force constants to given forces (11 atoms, 770 three-phonon q-points): 5.5 min on 16 vCPUs (AMD EPYC).", "Together these used 75 vCPU-hours."]}}